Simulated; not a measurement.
{"formula": "KNaAl2Si2", "space_group": "P4mm", "property": "band gap", "method": {"name": "HSE06, without phonons or spin–orbit coupling", "program": "dft", "known_error": "In our tests HSE06 closed several narrow gaps, of up to 0.3 eV, and an optical one of 0.75 eV. A zero can also be false where the real crystal has a lower symmetry."}, "structure": {"cell": {"a": 4.161, "c": 8.089}, "sites": [["K", "1a", 0, 0, 0], ["Na", "1b", 0.5, 0.5, 0.3135], ["Al", "2c", 0.5, 0, 0.628], ["Si", "1a", 0, 0, 0.4388], ["Si", "1b", 0.5, 0.5, 0.812]], "relaxed_in": "r²SCAN", "starting_structure": "a calculated one from the Open Quantum Materials Database"}, "values": {"band_gap_eV": 0.0}, "ground_state": {"method": "r²SCAN", "program": "dft", "energy_above_hull_meV_per_atom": 13, "band_gap_eV": 0.0, "magnetic_order": "none"}, "notes_on_the_results": {"notes": ["The valence and conduction bands overlap, by at least 0.15 eV."]}, "run_times": {"this_property": ["HSE06 single point with band energies (6 atoms, 128 k-points, bands at 4 k-points): 15 s on 16 vCPUs (Intel Xeon)."]}}